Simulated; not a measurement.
{"formula": "BaPd2Zn9", "space_group": "I4_1/amd", "property": "relaxed structure and formation energy", "method": {"name": "r²SCAN", "program": "dft", "known_error": "On alloys and other crystals with few anions or none in our tests, it missed measured formation enthalpies by 0.05 eV per atom and volumes by 1.5% on average. Its competing phases and elements may have used any of our builds. Put on one zero, their energies agreed within 0.13 meV per atom in nine of ten, but about one magnetic run in fifty ended in another state."}, "notes": ["A learned potential took the relaxation's first steps, and DFT finished it. No distortion of lower symmetry was looked for, except any that an order of spins or orbitals brings, so the crystal may be unstable against one.", "The hull is built from a list of measured and predicted phases of these elements, in the same method. Most of those were relaxed by a learned potential and then loosely by DFT, which in a few left the potential's cell as it was.", "In our tests the cohesive energies of 22 transition metals missed by 0.4 eV per atom on average, and a compound carries its elements' errors in proportion.", "The states at the Fermi level are averaged over about 0.1 eV.", "A label such as Zn1 counts that element's sites, in the structure's order.", "The formation energy is relative to bcc Ba, fcc Pd (ferromagnetic in r²SCAN, unlike the real metal; the moments lower that metal by about 10 meV per Pd atom) and hcp Zn.", "Our list of phases has no other structure of this formula, so none was compared."], "values": {"formation_energy_eV_per_atom": -0.348, "energy_above_hull_meV_per_atom": 16, "cohesive_energy_eV_per_atom": 2.31, "band_gap_eV": 0.0, "states_at_fermi_level_per_eV_per_atom": 0.52, "unenhanced_sommerfeld_coefficient_mJ_per_K2_per_mol_of_atoms": 1.22, "density_g_per_cm3": 7.73, "volume_Å3_per_atom": 16.79, "magnetic_order": "none", "dimensions_of_bonding": 3, "is_polar": false, "nearest_neighbours_Å": {"Pd–Zn": 2.59, "Ba–Zn": 3.41}, "neighbours": {"Ba": "18 Zn (8 at 3.41, 8 at 3.43 and 2 at 3.50 Å) and 4 Pd at 3.75 Å", "Pd": "10 Zn (4 at 2.59, 4 at 2.65 and 2 at 2.82 Å) and 2 Ba at 3.75 Å", "Zn1": "4 Pd at 2.82 Å, 8 Zn at 2.92 Å and 2 Ba at 3.50 Å", "Zn2": "2 Pd at 2.59 and 2.65 Å, 8 Zn at 2.66 to 2.92 Å and 2 Ba at 3.41 and 3.43 Å"}, "lowest_mixture_of_other_formulas": [{"formula": "BaPd4Zn9", "space_group": "I4/mcm", "share_of_atoms": 0.583, "formation_energy_eV_per_atom": -0.461, "structure_is_by_analogy": true}, {"formula": "BaZn13", "space_group": "Fm-3c", "share_of_atoms": 0.292, "formation_energy_eV_per_atom": -0.216, "structure_is_from": "the Materials Project"}, {"formula": "BaZn5", "space_group": "Cmcm", "share_of_atoms": 0.125, "formation_energy_eV_per_atom": -0.26, "structure_is_from": "the Materials Project"}], "energy_above_that_mixture_meV_per_atom": 16}, "structure": {"origin_choice": 2, "cell": {"a": 10.729, "c": 7.002}, "sites": [["Ba", "4a", 0, 0.75, 0.125], ["Pd", "8d", 0, 0, 0.5], ["Zn", "4b", 0, 0.25, 0.375], ["Zn", "32i", 0.1249, 0.0412, 0.1895]], "relaxed_in": "r²SCAN", "before_relaxation": {"source": "a calculated one from the Alexandria database", "space_group": "I4_1/amd", "origin_choice": 2, "cell": {"a": 10.863, "c": 7.099}, "sites": [["Ba", "4a", 0, 0.75, 0.125], ["Pd", "8d", 0, 0, 0.5], ["Zn", "4b", 0, 0.25, 0.375], ["Zn", "32i", 0.1239, 0.0421, 0.1875]]}}, "notes_on_the_results": {"notes": ["The relaxed crystal is itself among the listed phases, one from Alexandria.", "No lower state came from starting with parallel spins."]}, "run_times": {"relaxation_and_ground_state": ["The learned potential PET-MAD, first guess at the structure, which DFT may not use (24 atoms): 14 s on 4 vCPUs (AMD EPYC).", "r²SCAN single point, 2 runs (24 atoms): 29 s (96 k-points, light settings) and 63 s (32 k-points, spin-polarised) on 4 vCPUs (Intel Xeon).", "r²SCAN single point, 3 runs (24 atoms): from 12 s to 23 s (both of those: 96 k-points, spin-polarised, light settings) on 16 vCPUs, summing to 49 s.", "r²SCAN relaxation (24 atoms, 96 k-points, 5 steps): 19 s on 16 vCPUs (AMD EPYC).", "r²SCAN single point with band energies (24 atoms, 108 k-points, bands at 72 k-points): 22 s on 16 vCPUs (AMD EPYC).", "Together these used 31 vCPU-minutes."]}}